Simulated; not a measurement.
{"formula": "KCu4AsS4", "space_group": "P2_1", "property": "point defect", "of": {"defect": "interstitial H"}, "method": {"name": "HSE06 supercell at one k-point, with the atoms held where r²SCAN left them after a search in PBEsol, and corrected for its size", "program": "VASP 6.6.1, with our DFT code for the band gap and the permittivities, and pydefect 0.10.1 for the correction", "known_error": "Hydrogen's levels were 0.09 eV from measured ones on average in eight semiconductors."}, "notes": ["Charges from +1 to −1 were calculated, in a supercell of 80 atoms whose images lie 12.1 Å apart. There, at one mean-value k-point, away from Γ, VASP relaxed twelve defect structures with PBEsol, and then, with r²SCAN, the best at each charge that the defect held. A relaxation stops, often at its first step in the second functional, once it is predicted to gain under 4 meV more in the first or 8 meV in the second, and that gain is counted. One that runs out of steps may have up to 50 meV left. The size correction (after Kumagai and Oba) uses a static permittivity of 9.0 to 13.6 by axis.", "Only its likeliest places were calculated, so a lower one may have been missed. Only the nearest neighbours are listed, so longer bonds may be left out.", "The remaining notes are on the crystal's structure and ground state.", "r²SCAN puts Cu's and Ag's filled d levels too high, so such a compound's gap is typically 0.6 to 1.1 eV too narrow, and can close."], "structure": {"cell": {"a": 6.498, "b": 6.388, "c": 9.571, "beta": 102.97}, "sites": [["K", "2a", 0.1749, 0, 0.1363], ["Cu", "2a", 0.1347, 0.4907, 0.3889], ["Cu", "2a", 0.2065, 0.143, 0.5462], ["Cu", "2a", 0.4242, 0.1156, 0.8739], ["Cu", "2a", 0.48, 0.8543, 0.514], ["As", "2a", 0.3014, 0.6392, 0.7474], ["S", "2a", 0.0375, 0.4421, 0.6017], ["S", "2a", 0.1138, 0.9059, 0.8082], ["S", "2a", 0.3438, 0.4379, 0.9481], ["S", "2a", 0.4391, 0.622, 0.341]], "relaxed_in": "r²SCAN", "starting_structure": "a measured one from the Crystallography Open Database"}, "values": {"host_band_gap_eV": 2.25, "stable_charges": [1, -1], "transition_levels": [{"charges": "+1/-1", "above_valence_band_eV": 1.03, "below_conduction_band_eV": 1.22}]}, "ground_state": {"method": "r²SCAN", "program": "our DFT code", "energy_above_hull_meV_per_atom": 21, "magnetic_order": "none"}, "notes_on_the_results": {"notes": ["VASP then ran HSE06 on three of the defect's structures and on the perfect cell, with the atoms held. Those are the states that were stable in r²SCAN or might become so, and the hybrid hasn't tested any other charge. The valence-band top is the perfect cell's highest level, moved by r²SCAN's step from its k-point to the true top, and the gap of 2.2 eV is HSE06's by our DFT code.", "As the Fermi level rises through the gap, the defect's charge goes from +1 to −1. (+1/−1) lies 1.03 eV above the valence-band top and 1.22 eV below the conduction-band bottom. It takes more than one electron at once (negative U), and there the charge 0 lies 0.15 eV higher.", "Counting from the valence-band top, the study from r²SCAN's energies, in the same gap, has (+1/−1) at 1.12 eV.", "At a charge of +1, it has 1 S at 1.39 Å, and one Cu atom has moved 0.8 Å away from it. At a charge of −1, it has 1 As at 1.56 Å."]}, "run_times": {"this_property": ["Our DFT code, r²SCAN single point (20 atoms, 24 k-points): 24 s on 4 vCPUs (AMD EPYC).", "Our DFT code, HSE06 single point with band energies (20 atoms, 48 k-points, bands at 4 k-points): 4.7 min on 32 vCPUs (AMD EPYC).", "Our DFT code, r²SCAN single point with band energies (20 atoms, 48 k-points, bands at 4 k-points): 16 s on 4 vCPUs (AMD EPYC).", "Our DFT code, r²SCAN DFPT Γ-point phonons, permittivity and Born charges with their ground state (20 atoms, 60 k-points, further k-points of its own for the field's response): 3.3 min on 16 vCPUs (AMD EPYC).", "pydefect, finite-size charge corrections, 18 runs: 1 to 4 s each on 4 vCPUs, summing to 46 s.", "Its runs, timed or not, include those on the perfect crystal, and the semilocal search for the defect's structures."]}}